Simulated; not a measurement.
{"material": "amorphous Ta₃₃Ti₂₈Te₃₉ oxide", "family": "optical oxide films and glasses", "design": {"base": "Ta", "second": "Ti", "second_percent": 28, "third": "Te", "third_percent": 39, "fourth": null, "fourth_percent": 0}, "nominal_atomic_percent": {"O": 68.4, "Ta": 10.43, "Te": 12.32, "Ti": 8.85}, "method": "The learned potential PET-MAD-S 1.6 cooled 6 melts of about 99 atoms (starting temperature 3600 to 4400 K) at 79 to 96 K/ps, with its pressure corrected to DFT's, to 45% of their starting temperature, and then to 300 K in a few ps. r²SCAN+rVV10 then relaxed each glass's atoms and volume at 0 K. Springs kept the hot anions from pairing. So fast a quench leaves more disorder than a real glass has, and the composition may really crystallise or unmix. VASP then calculated the cells in r²SCAN+rVV10 at one k-point, without spin. A cell counts as relaxed if no force is over 0.15 eV/Å. A learned potential proposes how the ions follow a strain or a field, and directions in which it slides are pinned. That can leave one cell's modulus a fifth too high. The moduli are Voigt's averages, an upper bound. Neighbours are counted within 1.32 times the cation's usual distance to its three nearest anions, and their means are over the cations. The mean bond length averages each kind of bond's median. The formation energy is from the elements' crystals and molecules, whose runs had their own cutoff and k-meshes, with no correction. The electrons' responses are plain r²SCAN's. The spectrum is of independent electrons on a finer mesh, with the empty bands raised by HSE06's shift. Tauc's line is fitted where α is 30,000 to 200,000 per cm, and no gap is given where it ends well below the cells' lowest transitions. The index is at 633 nm, from ε∞ in a finite field, with that spectrum's dispersion.", "check_against_measurements": {"summary": "Against measurements on dense films and bulk glasses of oxides and oxynitrides, this method's mean error, and its root-mean-square error in a change, were: density 1% low and 5% (45 cases); Young's modulus 18% low and 21% (29 cases); index 1% high and 3% (34 cases); dielectric constant κ 3% low and 37% (76 cases); Tauc gap 13% low and 23% (31 cases, and 1 with no value). Over amorphous materials of all sorts, they were 1% high and 2% for 50 bond lengths, and 1% high and 13% for 53 coordination numbers. No formation energy or thermal conductivity was compared.", "properties": {"density": {"bar": "met", "least_change_taken_as_resolved": "12%"}, "Young's modulus": {"bar": "missed, with an error in a change of 21% (23% among films), against a bar of 11% and 64% for predicting no change", "least_change_taken_as_resolved": "26%"}, "refractive index": {"bar": "missed, with an error in a change of 4.1% among films, against a bar of 3.5% and 19% for predicting no change", "least_change_taken_as_resolved": "7%"}, "dielectric constant κ": {"bar": "missed, with an error in a change of 37% (45% among films), against a bar of 15% and 90% for predicting no change", "least_change_taken_as_resolved": "57%"}, "Tauc gap": {"bar": "missed, with an error in a change of 23%, against a bar of 9% and 39% for predicting no change", "least_change_taken_as_resolved": "26%"}, "mean bond length": {"bar": "missed, with an error in a change of 2.7% among films, against a bar of 2% and 22% for predicting no change", "least_change_taken_as_resolved": "4%"}, "mean coordination number": {"bar": "missed, with an error in a change of 13% (15% among films), against a bar of 10% and 69% for predicting no change", "least_change_taken_as_resolved": "17%"}}}, "density_g_per_cm3": {"mean": 5.84, "standard_error": 0.091, "cells": 6}, "youngs_modulus_gpa": {"mean": 71.192, "standard_error": 3.48, "cells": 6}, "refractive_index": {"mean": 2.184, "standard_error": 0.027, "cells": 4}, "static_dielectric_constant": {"mean": 22.509, "standard_error": 0.852, "cells": 4}, "tauc_gap_ev": {"mean": 3.81, "standard_error": 0.081, "cells": 4}, "mean_coordination": {"mean": 4.979, "standard_error": 0.055, "cells": 6}, "mean_bond_length_angstrom": {"mean": 1.946, "standard_error": 0.003, "cells": 6}, "formation_energy_ev_per_atom": {"mean": -2.379, "standard_error": 0.018, "cells": 6}, "reuss_lower_bound_on_youngs_modulus_gpa": 60.977, "neighbours": {"O": {"Ta": {"number": 0.909, "median_distance_angstrom": 1.977}, "Te": {"number": 0.701, "median_distance_angstrom": 1.936}, "Ti": {"number": 0.689, "median_distance_angstrom": 1.915}}, "Ta": {"O": {"number": 5.935, "median_distance_angstrom": 1.977}}, "Te": {"O": {"number": 3.89, "median_distance_angstrom": 1.936}}, "Ti": {"O": {"number": 5.365, "median_distance_angstrom": 1.915}}}, "spectrum": {"note": "Near and below the gap it includes the defect states that so fast a quench leaves.", "photon_energy_ev": [2.8, 3.3, 3.8, 4.3, 4.8, 5.3, 5.8, 6.3, 6.8], "epsilon_2": [0.0, 0.0, 0.02, 0.478, 1.811, 3.506, 4.938, 5.606, 5.847]}, "notes_on_the_results": {"remarks": ["HSE06's highest filled and lowest empty levels at Γ, which may be a defect's, lie 3.95, 3.82, 3.94, 3.75 eV apart in the cells. It puts the six levels on each side of the gap 1.05 eV further apart, on average, than r²SCAN does.", "Tauc's line is fitted to the cells' mean r²SCAN spectrum of independent electrons, raised by that much, where α is 30,000 to 200,000 cm⁻¹. α first reaches 10,000 cm⁻¹ at 4.00 eV and 100,000 cm⁻¹ at 4.60 eV.", "The cells' own indices are 2.155, 2.262, 2.163, 2.155, and those cells' mean density is 5.754 g/cm³."]}, "run_times": ["melt and quench on the learned potential PET-MAD-S 1.6 (with VASP's single points, to correct its pressure), 6 runs (98 to 102 atoms): 5,882 to 12,008 s each on 4 vCPUs (AMD EPYC).", "r²SCAN+rVV10 relaxation in VASP, 6 runs (98 to 102 atoms): 475 to 2,236 s each on 16 vCPUs (AMD EPYC, Intel Xeon).", "r²SCAN response to a field in VASP, 4 runs (98 atoms): 1,284 to 3,488 s each on 16 vCPUs (AMD EPYC, Intel Xeon).", "r²SCAN+rVV10 force constants in VASP, 4 runs (98 atoms): 560 to 815 s each on 16 vCPUs (AMD EPYC).", "r²SCAN+rVV10 elastic constants in VASP, 6 runs (98 to 102 atoms): 814 to 1,244 s each on 16 vCPUs (AMD EPYC, Intel Xeon).", "HSE06 levels in VASP, 4 runs (98 atoms): 233 to 327 s each on 16 vCPUs (AMD EPYC, Intel Xeon).", "r²SCAN optical spectrum in VASP, 4 runs (98 atoms): 548 to 748 s each on 16 vCPUs (AMD EPYC, Intel Xeon)."]}